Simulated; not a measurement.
{"formula": "Cu2HgSiSe2S2", "space_group": "Fmm2", "property": "point defect", "of": {"defect": "F on S's site"}, "method": {"name": "r²SCAN supercell at one k-point, searched from several starting structures in PBEsol, corrected for its size, and set against HSE06's band edges", "program": "VASP 6.6.1, with our DFT code for the band edges and the permittivity, and pydefect 0.10.1 for the correction"}, "notes": ["F₂ is taken as no richer than at 1000 K and 1 bar, and all else is at 0 K.", "Only the nearest neighbours are listed, so longer bonds may be left out.", "The remaining notes are on the crystal's structure and ground state.", "r²SCAN puts Cu's and Ag's filled d levels too high, so such a compound's gap is typically 0.6 to 1.1 eV too narrow, and can close."], "caution": "Some of these results are doubtful; see the notes after them.", "structure": {"cell": {"a": 7.92, "b": 7.962, "c": 10.574}, "sites": [["Cu", "8b", 0.25, 0.25, 0], ["Hg", "4a", 0, 0, 0.2376], ["Si", "4a", 0, 0, 0.7272], ["Se", "8c", 0, 0.2195, 0.8681], ["S", "8d", 0.2167, 0, 0.6043]], "relaxed_in": "r²SCAN", "starting_structure": "a calculated one from the Open Quantum Materials Database"}, "values": {"host_band_gap_eV": 1.32, "stable_charges": [1, -1], "transition_levels": [{"charges": "+1/-1", "above_valence_band_eV": 1.09, "below_conduction_band_eV": 0.22}], "formation_energy_with_fermi_level_at_valence_band_top_eV": {"+1": 0.27, "0": 1.53, "-1": 2.46}, "formation_energy_with_fermi_level_in_mid_gap_eV": 0.93, "growth_for_these_energies": {"favours_the_defect": "most", "chemical_potentials_from_elements_at_0_K_eV": {"F": -4.09, "S": -0.88}, "in_equilibrium_with": ["the phases into which the crystal would decompose, in its place", "elemental Hg", "solid HgSe from the Materials Project", "solid Cu₅Si₂S₇ (structure by analogy)", "solid Hg₂SiSe₄ (structure by analogy)", "solid Cu₂HgSiSe₄ from the Materials Project", "solid SiF₄ from the Materials Project"]}}, "ground_state": {"method": "r²SCAN", "program": "our DFT code", "energy_above_hull_meV_per_atom": 23, "magnetic_order": "none"}, "notes_on_the_results": {"notes": ["Charges from +1 to −1 were calculated, in a supercell of 48 atoms whose images lie 10.3 Å apart. There, at one mean-value k-point, away from Γ, VASP relaxed twelve defect structures with PBEsol, and then, with r²SCAN, the best at each charge that the defect held. A relaxation stops, often at its first step in the second functional, once it is predicted to gain under 4 meV more in the first or 8 meV in the second, and that gain is counted. One that runs out of steps may have up to 50 meV left. The size correction (after Kumagai and Oba) uses a static permittivity of 10.9 to 17.2 by axis, from our DFT code's perturbation theory with r²SCAN. That functional gives this crystal a direct gap of only 0.53 eV, so the permittivity is a rough one, from a coarse k-mesh that avoids the points of high symmetry.", "Aligned by the mean electrostatic potential, HSE06's valence-band top lies 0.66 eV below r²SCAN's, and its conduction-band bottom 0.11 eV above r²SCAN's, whose gap is 0.54 eV with the supercell's settings. These values leave out spin–orbit coupling, which hardly changes the ground state's gap. Unless it is said below, a deep level stays put while those edges move, so its depth changes by that edge's shift.", "The level (+1/−1) takes more than one electron at once (negative U), and there the charge 0 lies 0.17 eV higher.", "At a charge of +1, it has 1 Si at 1.61 Å, where S had 1 Si at 2.15 Å, 2 Cu at 2.29 Å and 1 Hg at 2.65 Å (of which 2 Cu are now 3.39 Å away and 1 Hg is now 3.39 Å away), and lies 0.7 Å off the site, and 2 Cu atoms have moved 0.8 Å away from the defect's site. At a charge of −1, it has 1 Si at 1.61 Å and 1 Hg at 2.61 Å, where S had 1 Si at 2.15 Å, 2 Cu at 2.29 Å and 1 Hg at 2.65 Å (of which 2 Cu are now 3.14 to 3.22 Å away), and lies 1.1 Å off the site, and one Hg atom has moved 1.5 Å towards the defect's site.", "These energies put the crystal 23 meV per atom above its competing phases of other formulas, which is within the functional's error, so it is taken as level with them, which narrows the chemical potentials' range or fixes them.", "The following capture's numbers are only for information, and aren't settled, since its level may in truth be shallow. At a charge of −1 the defect can capture a hole from the valence-band top, which frees 0.92 eV. The atoms then move, by 12.9 amu^½ Å in mass-weighted distance, and give 0.20 eV to phonons, so the emission peaks at 0.72 eV. Of that relaxation, 0.05 eV is the correction for the cell's size, mostly for the ions' polarisation beyond it. The motion and its forces are only those within the cell. By the forces that set off that motion, the phonons' mean energy is 17 meV, and so the Huang–Rhys factor is 12. That makes the band 0.14 eV wide at half its height in the cold, and 0.24 eV at 300 K. The two states' parabolas cross 0.64 eV up, which is the classical barrier to capture without light. Any error in HSE06's gap passes into these energies. This capture is at the level (0/−1), 0.92 eV above the valence-band top and 0.40 eV below the conduction-band bottom. That isn't among the levels above, since the state at a charge of 0 misses being stable by 0.17 eV where it comes nearest. In that state, with one unpaired electron and 36% of the atoms' spin on one Hg, it has 1 Si at 1.61 Å and 1 Hg at 2.77 Å, where S had 1 Si at 2.15 Å, 2 Cu at 2.29 Å and 1 Hg at 2.65 Å (of which 2 Cu are now 3.33 Å away), and lies 0.8 Å off the site, and 2 Cu atoms have moved 0.7 Å away from the defect's site."], "on_the_method": {"known_error": "Twenty donors' levels were 0.15 eV from measured ones on average, but the seven deeper than 0.1 eV were 0.4 off and the worst 1.4; formation energies were 0.5 eV off for Schottky and Frenkel pairs, nearly all in halides, and a like calculation of neutral oxygen vacancies was 0.8 eV off."}}, "run_times": {"this_property": ["Our DFT code, r²SCAN single point (8 atoms, 4×4×4 k-mesh): 5 s on 4 vCPUs (AMD EPYC).", "Our DFT code, HSE06 single point with band energies (8 atoms, 5×5×5 k-mesh, bands at 2 k-points): 83 s on 16 vCPUs (AMD EPYC).", "Our DFT code, r²SCAN single point with band energies (8 atoms, 5×5×5 k-mesh, bands at 4 k-points): 11 s on 4 vCPUs (AMD EPYC).", "Our DFT code, r²SCAN DFPT permittivity and Born charges with their ground state (8 atoms, 4×4×4 k-mesh): 7.1 min on 4 vCPUs (AMD EPYC).", "Our DFT code, r²SCAN DFPT Γ-point phonons with their ground state (8 atoms, 4×4×4 k-mesh): 27 s on 16 vCPUs (AMD EPYC).", "pydefect, finite-size charge corrections, 12 runs: 2 to 3 s each on 4 vCPUs (AMD EPYC), summing to 25 s.", "Its runs, timed or not, include those on the perfect crystal, and any on an element, but not those behind its hull of competing phases."]}}